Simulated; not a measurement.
{"formula": "Rb2Ac2HfS6", "space_group": "C2/m", "property": "electric field gradients and quadrupole couplings", "method": {"name": "r²SCAN+rVV10", "program": "dft", "known_error": "In our tests on 74 crystals, 83 quadrupole couplings of various elements lay typically 10% from the measured ones, and within 25% four times in five, though small ones can be far off."}, "notes": ["The gradients are for atoms at rest. Vzz is the tensor's principal value of largest size. A coupling is the size of eQVzz/h, for the isotope's tabulated quadrupole moment Q (Stone, IAEA, INDC(NDS)-0833, 2021). A site's number counts its element's sites in the structure's order.", "Spin–orbit coupling is left out, which can move the gradients at and beside Hf. In our tests it moved some heavy elements' by next to nothing, and Bi's in Bi₂Se₃ by over half.", "We haven't compared a gradient at Ac with measurement, so the known error doesn't cover it.", "The remaining notes are on the crystal's structure and ground state.", "The gap in r²SCAN+rVV10 is typically 20 to 30% too narrow, by our tests."], "values": {"sites": {"Rb": {"Vzz_1e21_V_per_m2": -4.44, "asymmetry": 0.22, "Vzz_axis": "at 51° to its shortest bond (to S)", "isotope": "87Rb", "quadrupole_coupling_size_MHz": 14.3, "highest_NQR_line_MHz": 7.23}, "Ac": {"Vzz_1e21_V_per_m2": 19.5, "asymmetry": 0.18}, "Hf": {"Vzz_1e21_V_per_m2": -4.1, "asymmetry": 0.09, "isotope": "177Hf", "quadrupole_coupling_size_MHz": 334, "highest_NQR_line_MHz": 71.5}, "S1": {"Vzz_1e21_V_per_m2": 2.0, "asymmetry": 0.22, "isotope": "33S", "quadrupole_coupling_size_MHz": 3.36, "highest_NQR_line_MHz": 1.69}, "S2": {"Vzz_1e21_V_per_m2": 2.8, "asymmetry": 0.19, "isotope": "33S", "quadrupole_coupling_size_MHz": 4.71, "highest_NQR_line_MHz": 2.37}}}, "structure": {"cell": {"a": 7.345, "b": 12.432, "c": 8.07, "beta": 107.66}, "sites": [["Rb", "4g", 0, 0.1717, 0], ["Ac", "4h", 0, 0.3349, 0.5], ["Hf", "2c", 0, 0, 0.5], ["S", "4i", 0.2226, 0, 0.3077], ["S", "8j", 0.212, 0.1483, 0.6921]], "relaxed_in": "r²SCAN+rVV10", "starting_structure": "a calculated one from the Alexandria database"}, "ground_state": {"method": "r²SCAN+rVV10", "program": "dft", "energy_above_hull_meV_per_atom": 73, "magnetic_order": "none"}, "run_times": {"this_property": ["r²SCAN+rVV10 single point with electric field gradients (11 atoms, 5×5×5 k-mesh): 23 s on 16 vCPUs (Intel Xeon)."]}}